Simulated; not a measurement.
{"series": "Single H atoms in oxygen vacancies in amorphous In₂O₃ (in cells of 150 atoms)", "what_changes": "the site, named by the metals about the O that was taken out", "about": "These values are gathered from the members' own records, and the series may have further members that aren't given here. A pair of members is compared in the methods that have both. The methods disagree on it if two put it in opposite orders, each by more than any stated margin, and it's otherwise too close to tell if one is within that margin. Signs are counted likewise. A percentage is null where the mean size is within the margin. Agreement between methods doesn't show that they're right.", "quantities": [{"quantity": "the formation energy at charge +1, in eV", "methods_and_checks": ["Plane-wave PAW DFT, in periodic amorphous cells of 52 to 72 metal atoms that a learned potential quenched and r²SCAN relaxed. r²SCAN found the structures, and the hybrids are single points there. DD-PBE0 has 1/ε∞ of exact exchange, and HISS is a double range-separated hybrid. \"HSE06, relaxed\" is no single point, but has each structure converged again in HSE06. At each charge DFT relaxed starting structures about the site, and for a full shell that stayed there a learned potential proposed more. The lowest form at the site was taken, which needn't be the lowest in the cell. Where hops were searched, it then settled, step by step, into any lower minimum that it reaches with its electrons kept, either over less than 0.2 eV or, if that minimum is no hop away, by a way no higher than its lowest hop. Values are for the settled form unless they say otherwise. Only forms with the H on metal were searched, and a hydroxyl beside trapped electrons may lie lower, as one did by 1.1 eV in r²SCAN in a cell of amorphous SnO₂. Further electrons count as the defect's if a metal within 4.2 Å of the H has a good share of them, so their trap may be a new bond beside it. Some starts at −1 moved metals, an O or the H by 1 to 3 Å to make room for one, and how fast such a form arises is unknown. The learned potential followed up only the first round of those starts, and only where that gave a new or lower form. A formation energy has the Fermi level at the conduction edge, counts O from ½O₂ and H from ½H₂ at rest, and has Kumagai and Oba's correction for a charge's images. A level (q/q′) is the Fermi level at which those charges tie. Levels are counted from the same method's conduction edge in the perfect cell, with its atoms at rest, so a negative one is in the gap and a positive one in the band. A site that has no such form, as one that traps nothing, has no value. A random sample of defects was repeated, across some tens of amorphous oxides of In or Sn with various other cations. From each method's conduction edge, 136 levels lay on average 0.53 eV higher in r²SCAN than in the RPA with G₀W₀'s edge, and 0.38 higher in HSE06 (20 and 14% of G₀W₀'s gap). DD-PBE0's and HISS's differed from the RPA's by 2 and 4% of it (root mean squares), though their gaps are 19 and 23% wider. None of those was a one-electron level, or that of a hydroxyl's own search. Shallow forms may ionise in a larger cell. Nothing that this method gives for defects in this film has been checked against measurements. Against six measured amorphous oxides with Sn or Mg, HSE06's gaps were on average 31% too narrow, and HISS's and DD-PBE0's 12 and 15% off (root mean squares). What follows is of the same method in oxides of In, Ga and Zn alone. We found no measured thermodynamic level or formation energy of this defect in an amorphous film, so those and their trends with composition are unchecked. In crystalline ZnO, r²SCAN makes H on an O site a shallow donor, as is observed. Five of hydrogen's harmonic wavenumbers in crystalline ZnO and In₂O₃ were 5.3% from measured ones in r²SCAN (root mean square, with the stretches' anharmonicity taken out), which just misses our bar of 5%. This defect's two were 8% low and 5% high. HSE06's gap of amorphous InGaZnO₄ is 21% under measured ones, and DD-PBE0's and HISS's are 8 to 9% over."], "members": [{"member": "cell 1, site 113 (In4)", "note": "Its own metals are In3.", "r²SCAN": 2.31, "HSE06": 2.14, "DD-PBE0": 2.4, "HISS": 2.76, "HSE06, relaxed": 2.19}, {"member": "cell 1, site 76 (In4)", "r²SCAN": 2.23, "HSE06": 2.06, "DD-PBE0": 2.32, "HISS": 2.64, "HSE06, relaxed": 2.11}, {"member": "cell 2, site 129 (In4)", "r²SCAN": 2.4, "HSE06": 2.23, "DD-PBE0": 2.5, "HISS": 2.77, "HSE06, relaxed": 2.26}, {"member": "cell 2, site 137 (In3)", "r²SCAN": 2.81, "HSE06": 2.72, "DD-PBE0": 2.98, "HISS": 3.3, "HSE06, relaxed": 2.75}, {"member": "cell 3, site 67 (In4)", "r²SCAN": 2.23, "HSE06": 2.17, "DD-PBE0": 2.42, "HISS": 2.84, "HSE06, relaxed": 2.2}, {"member": "cell 3, site 71 (In3)", "r²SCAN": 1.94, "HSE06": 1.95, "DD-PBE0": 2.2, "HISS": 2.64, "HSE06, relaxed": 1.99}, {"member": "cell 4, site 148 (In4)", "r²SCAN": 2.26, "HSE06": 2.22, "DD-PBE0": 2.48, "HISS": 2.94, "HSE06, relaxed": 2.25}, {"member": "cell 4, site 82 (In4)", "note": "Its defect led to a lower form of the cell.", "r²SCAN": 2.47, "HSE06": 2.33, "DD-PBE0": 2.59, "HISS": 2.91, "HSE06, relaxed": 2.33}, {"member": "cell 5, site 60 (In4)", "r²SCAN": 2.41, "HSE06": 2.29, "DD-PBE0": 2.55, "HISS": 2.94, "HSE06, relaxed": 2.33}, {"member": "cell 5, site 92 (In4)", "r²SCAN": 1.97, "HSE06": 1.85, "DD-PBE0": 2.11, "HISS": 2.48, "HSE06, relaxed": 1.9}, {"member": "cell 6, site 60 (In4)", "r²SCAN": 2.59, "HSE06": 2.5, "DD-PBE0": 2.76, "HISS": 3.11, "HSE06, relaxed": 2.53}, {"member": "cell 6, site 63 (In4)", "r²SCAN": 2.86, "HSE06": 2.78, "DD-PBE0": 3.05, "HISS": 3.44, "HSE06, relaxed": 2.83}], "agreement": {"margin": 0.05, "all methods": {"on_each_member's_sign": {"agree": 12, "disagree": 0}, "on_each_pair's_order": {"agree": 51, "disagree": 3, "too_close_to_tell": 12}}, "HSE06 against r²SCAN": {"on_each_member's_sign": {"agree": 12, "disagree": 0}, "on_each_pair's_order": {"agree": 56, "disagree": 0, "too_close_to_tell": 10}, "mean_difference": -0.103, "mean_absolute_difference_as_percent_of_the_mean_size": 4.4, "mean_absolute_difference_in_changes_between_members_as_percent_of_their_mean_size": 19.8}, "DD-PBE0 against r²SCAN": {"on_each_member's_sign": {"agree": 12, "disagree": 0}, "on_each_pair's_order": {"agree": 56, "disagree": 0, "too_close_to_tell": 10}, "mean_difference": 0.157, "mean_absolute_difference_as_percent_of_the_mean_size": 6.6, "mean_absolute_difference_in_changes_between_members_as_percent_of_their_mean_size": 18.9}, "HISS against r²SCAN": {"on_each_member's_sign": {"agree": 12, "disagree": 0}, "on_each_pair's_order": {"agree": 51, "disagree": 3, "too_close_to_tell": 12}, "mean_difference": 0.524, "mean_absolute_difference_as_percent_of_the_mean_size": 22.1, "mean_absolute_difference_in_changes_between_members_as_percent_of_their_mean_size": 36.6}, "HSE06, relaxed against r²SCAN": {"on_each_member's_sign": {"agree": 12, "disagree": 0}, "on_each_pair's_order": {"agree": 56, "disagree": 0, "too_close_to_tell": 10}, "mean_difference": -0.0675, "mean_absolute_difference_as_percent_of_the_mean_size": 3.2, "mean_absolute_difference_in_changes_between_members_as_percent_of_their_mean_size": 20.1}}}, {"quantity": "the energy of filling the same site's vacancy from H₂, from charge 0 to +1, for each H and with electrons at the conduction edge, in eV", "methods_and_checks": ["Plane-wave PAW DFT, in periodic amorphous cells of 52 to 72 metal atoms that a learned potential quenched and r²SCAN relaxed. r²SCAN found the structures, and the hybrids are single points there. DD-PBE0 has 1/ε∞ of exact exchange, and HISS is a double range-separated hybrid. \"HSE06, relaxed\" is no single point, but has each structure converged again in HSE06. At each charge DFT relaxed starting structures about the site, and for a full shell that stayed there a learned potential proposed more. The lowest form at the site was taken, which needn't be the lowest in the cell. Where hops were searched, it then settled, step by step, into any lower minimum that it reaches with its electrons kept, either over less than 0.2 eV or, if that minimum is no hop away, by a way no higher than its lowest hop. Values are for the settled form unless they say otherwise. Only forms with the H on metal were searched, and a hydroxyl beside trapped electrons may lie lower, as one did by 1.1 eV in r²SCAN in a cell of amorphous SnO₂. Further electrons count as the defect's if a metal within 4.2 Å of the H has a good share of them, so their trap may be a new bond beside it. Some starts at −1 moved metals, an O or the H by 1 to 3 Å to make room for one, and how fast such a form arises is unknown. The learned potential followed up only the first round of those starts, and only where that gave a new or lower form. A formation energy has the Fermi level at the conduction edge, counts O from ½O₂ and H from ½H₂ at rest, and has Kumagai and Oba's correction for a charge's images. A level (q/q′) is the Fermi level at which those charges tie. Levels are counted from the same method's conduction edge in the perfect cell, with its atoms at rest, so a negative one is in the gap and a positive one in the band. A site that has no such form, as one that traps nothing, has no value. A random sample of defects was repeated, across some tens of amorphous oxides of In or Sn with various other cations. From each method's conduction edge, 136 levels lay on average 0.53 eV higher in r²SCAN than in the RPA with G₀W₀'s edge, and 0.38 higher in HSE06 (20 and 14% of G₀W₀'s gap). DD-PBE0's and HISS's differed from the RPA's by 2 and 4% of it (root mean squares), though their gaps are 19 and 23% wider. None of those was a one-electron level, or that of a hydroxyl's own search. Shallow forms may ionise in a larger cell. Nothing that this method gives for defects in this film has been checked against measurements. Against six measured amorphous oxides with Sn or Mg, HSE06's gaps were on average 31% too narrow, and HISS's and DD-PBE0's 12 and 15% off (root mean squares). What follows is of the same method in oxides of In, Ga and Zn alone. We found no measured thermodynamic level or formation energy of this defect in an amorphous film, so those and their trends with composition are unchecked. In crystalline ZnO, r²SCAN makes H on an O site a shallow donor, as is observed. Five of hydrogen's harmonic wavenumbers in crystalline ZnO and In₂O₃ were 5.3% from measured ones in r²SCAN (root mean square, with the stretches' anharmonicity taken out), which just misses our bar of 5%. This defect's two were 8% low and 5% high. HSE06's gap of amorphous InGaZnO₄ is 21% under measured ones, and DD-PBE0's and HISS's are 8 to 9% over."], "members": [{"member": "cell 1, site 113 (In4)", "note": "The bare vacancy is shallow in r²SCAN.", "r²SCAN": -1.0, "HSE06": -0.88, "DD-PBE0": -0.63, "HISS": -0.77, "HSE06, relaxed": -0.83}, {"member": "cell 2, site 137 (In3)", "r²SCAN": -0.69, "HSE06": -0.5, "DD-PBE0": -0.24, "HISS": -0.32, "HSE06, relaxed": -0.43}, {"member": "cell 3, site 67 (In4)", "note": "The bare vacancy is shallow in r²SCAN.", "r²SCAN": -0.67, "HSE06": -0.55, "DD-PBE0": -0.29, "HISS": -0.43, "HSE06, relaxed": -0.51}, {"member": "cell 3, site 71 (In3)", "note": "The bare vacancy is shallow in r²SCAN.", "r²SCAN": -0.95, "HSE06": -0.81, "DD-PBE0": -0.58, "HISS": -0.77, "HSE06, relaxed": -0.75}, {"member": "cell 4, site 82 (In4)", "note": "Its defect led to a lower form of the cell.", "r²SCAN": -0.94, "HSE06": -0.85, "DD-PBE0": -0.58, "HISS": -0.78, "HSE06, relaxed": -0.84}, {"member": "cell 5, site 92 (In4)", "r²SCAN": -1.26, "HSE06": -0.98, "DD-PBE0": -0.73, "HISS": -0.69, "HSE06, relaxed": -0.92}, {"member": "cell 6, site 60 (In4)", "note": "The bare vacancy is shallow in r²SCAN.", "r²SCAN": -0.4, "HSE06": -0.25, "DD-PBE0": 0.01, "HISS": -0.07, "HSE06, relaxed": -0.2}, {"member": "cell 6, site 63 (In4)", "note": "The bare vacancy is shallow in r²SCAN.", "r²SCAN": -0.96, "HSE06": -0.75, "DD-PBE0": -0.49, "HISS": -0.55, "HSE06, relaxed": -0.69}], "agreement": {"margin": 0.05, "all methods": {"on_each_member's_sign": {"agree": 7, "disagree": 0, "too_close_to_tell": 1}, "on_each_pair's_order": {"agree": 18, "disagree": 3, "too_close_to_tell": 7}}, "HSE06 against r²SCAN": {"on_each_member's_sign": {"agree": 8, "disagree": 0}, "on_each_pair's_order": {"agree": 21, "disagree": 0, "too_close_to_tell": 7}, "mean_difference": 0.162, "mean_absolute_difference_as_percent_of_the_mean_size": 18.9, "mean_absolute_difference_in_changes_between_members_as_percent_of_their_mean_size": 23.6}, "DD-PBE0 against r²SCAN": {"on_each_member's_sign": {"agree": 7, "disagree": 0, "too_close_to_tell": 1}, "on_each_pair's_order": {"agree": 21, "disagree": 0, "too_close_to_tell": 7}, "mean_difference": 0.417, "mean_absolute_difference_as_percent_of_the_mean_size": 48.6, "mean_absolute_difference_in_changes_between_members_as_percent_of_their_mean_size": 23.1}, "HISS against r²SCAN": {"on_each_member's_sign": {"agree": 8, "disagree": 0}, "on_each_pair's_order": {"agree": 18, "disagree": 3, "too_close_to_tell": 7}, "mean_difference": 0.311, "mean_absolute_difference_as_percent_of_the_mean_size": 36.2, "mean_absolute_difference_in_changes_between_members_as_percent_of_their_mean_size": 53.4}, "HSE06, relaxed against r²SCAN": {"on_each_member's_sign": {"agree": 8, "disagree": 0}, "on_each_pair's_order": {"agree": 21, "disagree": 0, "too_close_to_tell": 7}, "mean_difference": 0.212, "mean_absolute_difference_as_percent_of_the_mean_size": 24.7, "mean_absolute_difference_in_changes_between_members_as_percent_of_their_mean_size": 29.4}}}, {"quantity": "the energy of filling the same site's vacancy from H₂, from charge +2 to +1, for each H and with electrons at the conduction edge, in eV", "methods_and_checks": ["Plane-wave PAW DFT, in periodic amorphous cells of 52 to 72 metal atoms that a learned potential quenched and r²SCAN relaxed. r²SCAN found the structures, and the hybrids are single points there. DD-PBE0 has 1/ε∞ of exact exchange, and HISS is a double range-separated hybrid. \"HSE06, relaxed\" is no single point, but has each structure converged again in HSE06. At each charge DFT relaxed starting structures about the site, and for a full shell that stayed there a learned potential proposed more. The lowest form at the site was taken, which needn't be the lowest in the cell. Where hops were searched, it then settled, step by step, into any lower minimum that it reaches with its electrons kept, either over less than 0.2 eV or, if that minimum is no hop away, by a way no higher than its lowest hop. Values are for the settled form unless they say otherwise. Only forms with the H on metal were searched, and a hydroxyl beside trapped electrons may lie lower, as one did by 1.1 eV in r²SCAN in a cell of amorphous SnO₂. Further electrons count as the defect's if a metal within 4.2 Å of the H has a good share of them, so their trap may be a new bond beside it. Some starts at −1 moved metals, an O or the H by 1 to 3 Å to make room for one, and how fast such a form arises is unknown. The learned potential followed up only the first round of those starts, and only where that gave a new or lower form. A formation energy has the Fermi level at the conduction edge, counts O from ½O₂ and H from ½H₂ at rest, and has Kumagai and Oba's correction for a charge's images. A level (q/q′) is the Fermi level at which those charges tie. Levels are counted from the same method's conduction edge in the perfect cell, with its atoms at rest, so a negative one is in the gap and a positive one in the band. A site that has no such form, as one that traps nothing, has no value. A random sample of defects was repeated, across some tens of amorphous oxides of In or Sn with various other cations. From each method's conduction edge, 136 levels lay on average 0.53 eV higher in r²SCAN than in the RPA with G₀W₀'s edge, and 0.38 higher in HSE06 (20 and 14% of G₀W₀'s gap). DD-PBE0's and HISS's differed from the RPA's by 2 and 4% of it (root mean squares), though their gaps are 19 and 23% wider. None of those was a one-electron level, or that of a hydroxyl's own search. Shallow forms may ionise in a larger cell. Nothing that this method gives for defects in this film has been checked against measurements. Against six measured amorphous oxides with Sn or Mg, HSE06's gaps were on average 31% too narrow, and HISS's and DD-PBE0's 12 and 15% off (root mean squares). What follows is of the same method in oxides of In, Ga and Zn alone. We found no measured thermodynamic level or formation energy of this defect in an amorphous film, so those and their trends with composition are unchecked. In crystalline ZnO, r²SCAN makes H on an O site a shallow donor, as is observed. Five of hydrogen's harmonic wavenumbers in crystalline ZnO and In₂O₃ were 5.3% from measured ones in r²SCAN (root mean square, with the stretches' anharmonicity taken out), which just misses our bar of 5%. This defect's two were 8% low and 5% high. HSE06's gap of amorphous InGaZnO₄ is 21% under measured ones, and DD-PBE0's and HISS's are 8 to 9% over."], "members": [{"member": "cell 1, site 113 (In4)", "r²SCAN": 0.17, "HSE06": 0.05, "DD-PBE0": -0.21, "HISS": -0.54, "HSE06, relaxed": 0.0}, {"member": "cell 1, site 76 (In4)", "r²SCAN": 0.67, "HSE06": 0.61, "DD-PBE0": 0.35, "HISS": 0.13, "HSE06, relaxed": 0.55}, {"member": "cell 3, site 71 (In3)", "r²SCAN": 0.57, "HSE06": 0.54, "DD-PBE0": 0.27, "HISS": 0.16, "HSE06, relaxed": 0.51}, {"member": "cell 4, site 148 (In4)", "r²SCAN": 0.68, "HSE06": 0.54, "DD-PBE0": 0.29, "HISS": 0.04, "HSE06, relaxed": 0.55}, {"member": "cell 4, site 82 (In4)", "note": "Its defect led to a lower form of the cell.", "r²SCAN": 0.66, "HSE06": 0.53, "DD-PBE0": 0.27, "HISS": 0.05, "HSE06, relaxed": 0.49}, {"member": "cell 5, site 60 (In4)", "r²SCAN": 0.94, "HSE06": 0.92, "DD-PBE0": 0.65, "HISS": 0.58, "HSE06, relaxed": 0.87}, {"member": "cell 6, site 63 (In4)", "r²SCAN": 0.5, "HSE06": 0.35, "DD-PBE0": 0.1, "HISS": -0.21, "HSE06, relaxed": 0.31}], "agreement": {"margin": 0.05, "all methods": {"on_each_member's_sign": {"agree": 3, "disagree": 2, "too_close_to_tell": 2}, "on_each_pair's_order": {"agree": 15, "disagree": 2, "too_close_to_tell": 4}}, "HSE06 against r²SCAN": {"on_each_member's_sign": {"agree": 6, "disagree": 0, "too_close_to_tell": 1}, "on_each_pair's_order": {"agree": 16, "disagree": 0, "too_close_to_tell": 5}, "mean_difference": -0.0929, "mean_absolute_difference_as_percent_of_the_mean_size": 15.5, "mean_absolute_difference_in_changes_between_members_as_percent_of_their_mean_size": 24.5}, "DD-PBE0 against r²SCAN": {"on_each_member's_sign": {"agree": 6, "disagree": 1}, "on_each_pair's_order": {"agree": 16, "disagree": 0, "too_close_to_tell": 5}, "mean_difference": -0.353, "mean_absolute_difference_as_percent_of_the_mean_size": 58.9, "mean_absolute_difference_in_changes_between_members_as_percent_of_their_mean_size": 20.9}, "HISS against r²SCAN": {"on_each_member's_sign": {"agree": 3, "disagree": 2, "too_close_to_tell": 2}, "on_each_pair's_order": {"agree": 15, "disagree": 2, "too_close_to_tell": 4}, "mean_difference": -0.569, "mean_absolute_difference_as_percent_of_the_mean_size": 95.0, "mean_absolute_difference_in_changes_between_members_as_percent_of_their_mean_size": 63.2}, "HSE06, relaxed against r²SCAN": {"on_each_member's_sign": {"agree": 6, "disagree": 0, "too_close_to_tell": 1}, "on_each_pair's_order": {"agree": 15, "disagree": 0, "too_close_to_tell": 6}, "mean_difference": -0.13, "mean_absolute_difference_as_percent_of_the_mean_size": 21.7, "mean_absolute_difference_in_changes_between_members_as_percent_of_their_mean_size": 23.1}}}, {"quantity": "the level (+1/−1) from the conduction edge, in eV", "methods_and_checks": ["Plane-wave PAW DFT, in periodic amorphous cells of 52 to 72 metal atoms that a learned potential quenched and r²SCAN relaxed. r²SCAN found the structures, and the hybrids are single points there. DD-PBE0 has 1/ε∞ of exact exchange, and HISS is a double range-separated hybrid. \"HSE06, relaxed\" is no single point, but has each structure converged again in HSE06. At each charge DFT relaxed starting structures about the site, and for a full shell that stayed there a learned potential proposed more. The lowest form at the site was taken, which needn't be the lowest in the cell. Where hops were searched, it then settled, step by step, into any lower minimum that it reaches with its electrons kept, either over less than 0.2 eV or, if that minimum is no hop away, by a way no higher than its lowest hop. Values are for the settled form unless they say otherwise. Only forms with the H on metal were searched, and a hydroxyl beside trapped electrons may lie lower, as one did by 1.1 eV in r²SCAN in a cell of amorphous SnO₂. Further electrons count as the defect's if a metal within 4.2 Å of the H has a good share of them, so their trap may be a new bond beside it. Some starts at −1 moved metals, an O or the H by 1 to 3 Å to make room for one, and how fast such a form arises is unknown. The learned potential followed up only the first round of those starts, and only where that gave a new or lower form. A formation energy has the Fermi level at the conduction edge, counts O from ½O₂ and H from ½H₂ at rest, and has Kumagai and Oba's correction for a charge's images. A level (q/q′) is the Fermi level at which those charges tie. Levels are counted from the same method's conduction edge in the perfect cell, with its atoms at rest, so a negative one is in the gap and a positive one in the band. A site that has no such form, as one that traps nothing, has no value. A random sample of defects was repeated, across some tens of amorphous oxides of In or Sn with various other cations. From each method's conduction edge, 136 levels lay on average 0.53 eV higher in r²SCAN than in the RPA with G₀W₀'s edge, and 0.38 higher in HSE06 (20 and 14% of G₀W₀'s gap). DD-PBE0's and HISS's differed from the RPA's by 2 and 4% of it (root mean squares), though their gaps are 19 and 23% wider. None of those was a one-electron level, or that of a hydroxyl's own search. Shallow forms may ionise in a larger cell. Nothing that this method gives for defects in this film has been checked against measurements. Against six measured amorphous oxides with Sn or Mg, HSE06's gaps were on average 31% too narrow, and HISS's and DD-PBE0's 12 and 15% off (root mean squares). What follows is of the same method in oxides of In, Ga and Zn alone. We found no measured thermodynamic level or formation energy of this defect in an amorphous film, so those and their trends with composition are unchecked. In crystalline ZnO, r²SCAN makes H on an O site a shallow donor, as is observed. Five of hydrogen's harmonic wavenumbers in crystalline ZnO and In₂O₃ were 5.3% from measured ones in r²SCAN (root mean square, with the stretches' anharmonicity taken out), which just misses our bar of 5%. This defect's two were 8% low and 5% high. HSE06's gap of amorphous InGaZnO₄ is 21% under measured ones, and DD-PBE0's and HISS's are 8 to 9% over."], "members": [{"member": "cell 1, site 113 (In4)", "note": "It traps nothing in r²SCAN."}, {"member": "cell 1, site 76 (In4)", "note": "Its trapped form is shallow in r²SCAN.", "r²SCAN": 0.99, "HSE06": 0.96, "DD-PBE0": 0.69, "HISS": 0.75, "HSE06, relaxed": 0.89}, {"member": "cell 2, site 129 (In4)", "note": "Its trapped form is shallow in r²SCAN.", "r²SCAN": 1.76, "HSE06": 1.63, "DD-PBE0": 1.37, "HISS": 1.35, "HSE06, relaxed": 1.59}, {"member": "cell 2, site 137 (In3)", "note": "Its trapped form is shallow in r²SCAN.", "r²SCAN": 1.05, "HSE06": 0.95, "DD-PBE0": 0.69, "HISS": 0.71, "HSE06, relaxed": 0.88}, {"member": "cell 3, site 67 (In4)", "note": "Its trapped form is shallow in r²SCAN.", "r²SCAN": 1.11, "HSE06": 1.07, "DD-PBE0": 0.81, "HISS": 0.85}, {"member": "cell 3, site 71 (In3)", "note": "Its trapped form is shallow in r²SCAN.", "r²SCAN": 1.86, "HSE06": 1.75, "DD-PBE0": 1.49, "HISS": 1.5, "HSE06, relaxed": 1.7}, {"member": "cell 4, site 148 (In4)", "note": "Its trapped form is shallow in r²SCAN.", "r²SCAN": 1.85, "HSE06": 1.75, "DD-PBE0": 1.49, "HISS": 1.5, "HSE06, relaxed": 1.7}, {"member": "cell 4, site 82 (In4)", "note": "Its defect led to a lower form of the cell.", "r²SCAN": 0.95, "HSE06": 0.85, "DD-PBE0": 0.58, "HISS": 0.56, "HSE06, relaxed": 0.83}, {"member": "cell 5, site 60 (In4)", "note": "Its trapped form is shallow in r²SCAN.", "r²SCAN": 2.04, "HSE06": 1.85, "DD-PBE0": 1.6, "HISS": 1.55, "HSE06, relaxed": 1.8}, {"member": "cell 5, site 92 (In4)", "note": "Its trapped form is shallow in r²SCAN.", "r²SCAN": 1.97, "HSE06": 1.84, "DD-PBE0": 1.58, "HISS": 1.57}, {"member": "cell 6, site 60 (In4)", "note": "Its trapped form is shallow in r²SCAN.", "r²SCAN": 0.86, "HSE06": 0.69, "DD-PBE0": 0.44, "HISS": 0.29, "HSE06, relaxed": 0.65}, {"member": "cell 6, site 63 (In4)", "note": "Its trapped form is shallow in r²SCAN.", "r²SCAN": 1.28, "HSE06": 1.17, "DD-PBE0": 0.91, "HISS": 0.89, "HSE06, relaxed": 1.1}], "agreement": {"margin": 0.05, "all methods": {"on_each_member's_sign": {"agree": 11, "disagree": 0}, "on_each_pair's_order": {"agree": 47, "disagree": 0, "too_close_to_tell": 8}}, "HSE06 against r²SCAN": {"on_each_member's_sign": {"agree": 11, "disagree": 0}, "on_each_pair's_order": {"agree": 51, "disagree": 0, "too_close_to_tell": 4}, "mean_difference": -0.11, "mean_absolute_difference_as_percent_of_the_mean_size": 7.7, "mean_absolute_difference_in_changes_between_members_as_percent_of_their_mean_size": 10.0}, "DD-PBE0 against r²SCAN": {"on_each_member's_sign": {"agree": 11, "disagree": 0}, "on_each_pair's_order": {"agree": 51, "disagree": 0, "too_close_to_tell": 4}, "mean_difference": -0.37, "mean_absolute_difference_as_percent_of_the_mean_size": 25.9, "mean_absolute_difference_in_changes_between_members_as_percent_of_their_mean_size": 9.0}, "HISS against r²SCAN": {"on_each_member's_sign": {"agree": 11, "disagree": 0}, "on_each_pair's_order": {"agree": 48, "disagree": 0, "too_close_to_tell": 7}, "mean_difference": -0.382, "mean_absolute_difference_as_percent_of_the_mean_size": 26.7, "mean_absolute_difference_in_changes_between_members_as_percent_of_their_mean_size": 19.6}, "HSE06, relaxed against r²SCAN": {"on_each_member's_sign": {"agree": 9, "disagree": 0}, "on_each_pair's_order": {"agree": 32, "disagree": 0, "too_close_to_tell": 4}, "mean_difference": -0.167, "mean_absolute_difference_as_percent_of_the_mean_size": 11.9, "mean_absolute_difference_in_changes_between_members_as_percent_of_their_mean_size": 9.1}}}, {"quantity": "the barrier of the lowest hop found at charge +1 (from H on metal to a hydroxyl), in eV"}, {"quantity": "the level (+1/−1) from the conduction edge once each charge has made the most downhill of its lowest few hops, if any, in eV", "methods_and_checks": ["Plane-wave PAW DFT, in periodic amorphous cells of 52 to 72 metal atoms that a learned potential quenched and r²SCAN relaxed. r²SCAN found the structures, and the hybrids are single points there. DD-PBE0 has 1/ε∞ of exact exchange, and HISS is a double range-separated hybrid. \"HSE06, relaxed\" is no single point, but has each structure converged again in HSE06. At each charge DFT relaxed starting structures about the site, and for a full shell that stayed there a learned potential proposed more. The lowest form at the site was taken, which needn't be the lowest in the cell. Where hops were searched, it then settled, step by step, into any lower minimum that it reaches with its electrons kept, either over less than 0.2 eV or, if that minimum is no hop away, by a way no higher than its lowest hop. Values are for the settled form unless they say otherwise. Only forms with the H on metal were searched, and a hydroxyl beside trapped electrons may lie lower, as one did by 1.1 eV in r²SCAN in a cell of amorphous SnO₂. Further electrons count as the defect's if a metal within 4.2 Å of the H has a good share of them, so their trap may be a new bond beside it. Some starts at −1 moved metals, an O or the H by 1 to 3 Å to make room for one, and how fast such a form arises is unknown. The learned potential followed up only the first round of those starts, and only where that gave a new or lower form. A formation energy has the Fermi level at the conduction edge, counts O from ½O₂ and H from ½H₂ at rest, and has Kumagai and Oba's correction for a charge's images. A level (q/q′) is the Fermi level at which those charges tie. Levels are counted from the same method's conduction edge in the perfect cell, with its atoms at rest, so a negative one is in the gap and a positive one in the band. A site that has no such form, as one that traps nothing, has no value. A random sample of defects was repeated, across some tens of amorphous oxides of In or Sn with various other cations. From each method's conduction edge, 136 levels lay on average 0.53 eV higher in r²SCAN than in the RPA with G₀W₀'s edge, and 0.38 higher in HSE06 (20 and 14% of G₀W₀'s gap). DD-PBE0's and HISS's differed from the RPA's by 2 and 4% of it (root mean squares), though their gaps are 19 and 23% wider. None of those was a one-electron level, or that of a hydroxyl's own search. Shallow forms may ionise in a larger cell. Nothing that this method gives for defects in this film has been checked against measurements. Against six measured amorphous oxides with Sn or Mg, HSE06's gaps were on average 31% too narrow, and HISS's and DD-PBE0's 12 and 15% off (root mean squares). What follows is of the same method in oxides of In, Ga and Zn alone. We found no measured thermodynamic level or formation energy of this defect in an amorphous film, so those and their trends with composition are unchecked. In crystalline ZnO, r²SCAN makes H on an O site a shallow donor, as is observed. Five of hydrogen's harmonic wavenumbers in crystalline ZnO and In₂O₃ were 5.3% from measured ones in r²SCAN (root mean square, with the stretches' anharmonicity taken out), which just misses our bar of 5%. This defect's two were 8% low and 5% high. HSE06's gap of amorphous InGaZnO₄ is 21% under measured ones, and DD-PBE0's and HISS's are 8 to 9% over."], "members": [{"member": "cell 1, site 76 (In4)", "note": "Its trapped form is shallow in r²SCAN.", "r²SCAN": 0.99, "HSE06": 0.96, "DD-PBE0": 0.69, "HISS": 0.75, "HSE06, relaxed": 0.89}, {"member": "cell 2, site 129 (In4)", "note": "Its trapped form is shallow in r²SCAN.", "r²SCAN": 1.76, "HSE06": 1.63, "DD-PBE0": 1.37, "HISS": 1.35, "HSE06, relaxed": 1.59}, {"member": "cell 2, site 137 (In3)", "note": "Its trapped form is shallow in r²SCAN.", "r²SCAN": 1.26, "HSE06": 1.14, "DD-PBE0": 0.88, "HISS": 0.86, "HSE06, relaxed": 1.07}, {"member": "cell 3, site 67 (In4)", "note": "Its trapped form is shallow in r²SCAN.", "r²SCAN": 1.16, "HSE06": 1.14, "DD-PBE0": 0.88, "HISS": 0.8}, {"member": "cell 3, site 71 (In3)", "note": "Its trapped form is shallow in r²SCAN.", "r²SCAN": 1.95, "HSE06": 1.89, "DD-PBE0": 1.63, "HISS": 1.56, "HSE06, relaxed": 1.84}, {"member": "cell 4, site 148 (In4)", "note": "Its trapped form is shallow in r²SCAN.", "r²SCAN": 1.85, "HSE06": 1.75, "DD-PBE0": 1.49, "HISS": 1.5, "HSE06, relaxed": 1.7}, {"member": "cell 4, site 82 (In4)", "note": "Its defect led to a lower form of the cell.", "r²SCAN": 1.21, "HSE06": 1.07, "DD-PBE0": 0.81, "HISS": 0.78, "HSE06, relaxed": 1.04}, {"member": "cell 5, site 60 (In4)", "note": "Its trapped form is shallow in r²SCAN.", "r²SCAN": 2.04, "HSE06": 1.85, "DD-PBE0": 1.6, "HISS": 1.55, "HSE06, relaxed": 1.8}, {"member": "cell 5, site 92 (In4)", "note": "Its trapped form is shallow in r²SCAN.", "r²SCAN": 1.97, "HSE06": 1.84, "DD-PBE0": 1.58, "HISS": 1.57}, {"member": "cell 6, site 60 (In4)", "note": "Its trapped form is shallow in r²SCAN.", "r²SCAN": 1.38, "HSE06": 1.23, "DD-PBE0": 0.98, "HISS": 0.73, "HSE06, relaxed": 1.18}, {"member": "cell 6, site 63 (In4)", "note": "Its trapped form is shallow in r²SCAN.", "r²SCAN": 1.28, "HSE06": 1.17, "DD-PBE0": 0.91, "HISS": 0.89, "HSE06, relaxed": 1.1}], "agreement": {"margin": 0.05, "all methods": {"on_each_member's_sign": {"agree": 11, "disagree": 0}, "on_each_pair's_order": {"agree": 39, "disagree": 3, "too_close_to_tell": 13}}, "HSE06 against r²SCAN": {"on_each_member's_sign": {"agree": 11, "disagree": 0}, "on_each_pair's_order": {"agree": 47, "disagree": 0, "too_close_to_tell": 8}, "mean_difference": -0.107, "mean_absolute_difference_as_percent_of_the_mean_size": 7.0, "mean_absolute_difference_in_changes_between_members_as_percent_of_their_mean_size": 13.3}, "DD-PBE0 against r²SCAN": {"on_each_member's_sign": {"agree": 11, "disagree": 0}, "on_each_pair's_order": {"agree": 47, "disagree": 0, "too_close_to_tell": 8}, "mean_difference": -0.366, "mean_absolute_difference_as_percent_of_the_mean_size": 23.9, "mean_absolute_difference_in_changes_between_members_as_percent_of_their_mean_size": 12.3}, "HISS against r²SCAN": {"on_each_member's_sign": {"agree": 11, "disagree": 0}, "on_each_pair's_order": {"agree": 41, "disagree": 3, "too_close_to_tell": 11}, "mean_difference": -0.41, "mean_absolute_difference_as_percent_of_the_mean_size": 26.8, "mean_absolute_difference_in_changes_between_members_as_percent_of_their_mean_size": 23.2}, "HSE06, relaxed against r²SCAN": {"on_each_member's_sign": {"agree": 9, "disagree": 0}, "on_each_pair's_order": {"agree": 33, "disagree": 0, "too_close_to_tell": 3}, "mean_difference": -0.168, "mean_absolute_difference_as_percent_of_the_mean_size": 11.0, "mean_absolute_difference_in_changes_between_members_as_percent_of_their_mean_size": 11.4}}}, {"quantity": "the formation energy at charge −1, in eV", "methods_and_checks": ["Plane-wave PAW DFT, in periodic amorphous cells of 52 to 72 metal atoms that a learned potential quenched and r²SCAN relaxed. r²SCAN found the structures, and the hybrids are single points there. DD-PBE0 has 1/ε∞ of exact exchange, and HISS is a double range-separated hybrid. \"HSE06, relaxed\" is no single point, but has each structure converged again in HSE06. At each charge DFT relaxed starting structures about the site, and for a full shell that stayed there a learned potential proposed more. The lowest form at the site was taken, which needn't be the lowest in the cell. Where hops were searched, it then settled, step by step, into any lower minimum that it reaches with its electrons kept, either over less than 0.2 eV or, if that minimum is no hop away, by a way no higher than its lowest hop. Values are for the settled form unless they say otherwise. Only forms with the H on metal were searched, and a hydroxyl beside trapped electrons may lie lower, as one did by 1.1 eV in r²SCAN in a cell of amorphous SnO₂. Further electrons count as the defect's if a metal within 4.2 Å of the H has a good share of them, so their trap may be a new bond beside it. Some starts at −1 moved metals, an O or the H by 1 to 3 Å to make room for one, and how fast such a form arises is unknown. The learned potential followed up only the first round of those starts, and only where that gave a new or lower form. A formation energy has the Fermi level at the conduction edge, counts O from ½O₂ and H from ½H₂ at rest, and has Kumagai and Oba's correction for a charge's images. A level (q/q′) is the Fermi level at which those charges tie. Levels are counted from the same method's conduction edge in the perfect cell, with its atoms at rest, so a negative one is in the gap and a positive one in the band. A site that has no such form, as one that traps nothing, has no value. A random sample of defects was repeated, across some tens of amorphous oxides of In or Sn with various other cations. From each method's conduction edge, 136 levels lay on average 0.53 eV higher in r²SCAN than in the RPA with G₀W₀'s edge, and 0.38 higher in HSE06 (20 and 14% of G₀W₀'s gap). DD-PBE0's and HISS's differed from the RPA's by 2 and 4% of it (root mean squares), though their gaps are 19 and 23% wider. None of those was a one-electron level, or that of a hydroxyl's own search. Shallow forms may ionise in a larger cell. Nothing that this method gives for defects in this film has been checked against measurements. Against six measured amorphous oxides with Sn or Mg, HSE06's gaps were on average 31% too narrow, and HISS's and DD-PBE0's 12 and 15% off (root mean squares). What follows is of the same method in oxides of In, Ga and Zn alone. We found no measured thermodynamic level or formation energy of this defect in an amorphous film, so those and their trends with composition are unchecked. In crystalline ZnO, r²SCAN makes H on an O site a shallow donor, as is observed. Five of hydrogen's harmonic wavenumbers in crystalline ZnO and In₂O₃ were 5.3% from measured ones in r²SCAN (root mean square, with the stretches' anharmonicity taken out), which just misses our bar of 5%. This defect's two were 8% low and 5% high. HSE06's gap of amorphous InGaZnO₄ is 21% under measured ones, and DD-PBE0's and HISS's are 8 to 9% over."], "members": [{"member": "cell 1, site 76 (In4)", "note": "Its trapped form is shallow in r²SCAN.", "r²SCAN": 4.21, "HSE06": 3.98, "DD-PBE0": 3.71, "HISS": 4.13, "HSE06, relaxed": 3.88}, {"member": "cell 2, site 129 (In4)", "note": "Its trapped form is shallow in r²SCAN.", "r²SCAN": 5.92, "HSE06": 5.49, "DD-PBE0": 5.23, "HISS": 5.47, "HSE06, relaxed": 5.44}, {"member": "cell 2, site 137 (In3)", "note": "Its trapped form is shallow in r²SCAN.", "r²SCAN": 4.91, "HSE06": 4.61, "DD-PBE0": 4.35, "HISS": 4.72, "HSE06, relaxed": 4.5}, {"member": "cell 3, site 67 (In4)", "note": "Its trapped form is shallow in r²SCAN.", "r²SCAN": 4.45, "HSE06": 4.3, "DD-PBE0": 4.03, "HISS": 4.54}, {"member": "cell 3, site 71 (In3)", "note": "Its trapped form is shallow in r²SCAN.", "r²SCAN": 5.67, "HSE06": 5.44, "DD-PBE0": 5.19, "HISS": 5.64, "HSE06, relaxed": 5.38}, {"member": "cell 4, site 148 (In4)", "note": "Its trapped form is shallow in r²SCAN.", "r²SCAN": 5.96, "HSE06": 5.72, "DD-PBE0": 5.46, "HISS": 5.94, "HSE06, relaxed": 5.65}, {"member": "cell 4, site 82 (In4)", "note": "Its defect led to a lower form of the cell.", "r²SCAN": 4.38, "HSE06": 4.02, "DD-PBE0": 3.75, "HISS": 4.04, "HSE06, relaxed": 3.99}, {"member": "cell 5, site 60 (In4)", "note": "Its trapped form is shallow in r²SCAN.", "r²SCAN": 6.48, "HSE06": 5.99, "DD-PBE0": 5.76, "HISS": 6.04, "HSE06, relaxed": 5.92}, {"member": "cell 5, site 92 (In4)", "note": "Its trapped form is shallow in r²SCAN.", "r²SCAN": 5.9, "HSE06": 5.54, "DD-PBE0": 5.28, "HISS": 5.62}, {"member": "cell 6, site 60 (In4)", "note": "Its trapped form is shallow in r²SCAN.", "r²SCAN": 4.31, "HSE06": 3.88, "DD-PBE0": 3.64, "HISS": 3.69, "HSE06, relaxed": 3.82}, {"member": "cell 6, site 63 (In4)", "note": "Its trapped form is shallow in r²SCAN.", "r²SCAN": 5.42, "HSE06": 5.12, "DD-PBE0": 4.87, "HISS": 5.22, "HSE06, relaxed": 5.03}], "agreement": {"margin": 0.05, "all methods": {"on_each_member's_sign": {"agree": 11, "disagree": 0}, "on_each_pair's_order": {"agree": 49, "disagree": 3, "too_close_to_tell": 3}}, "HSE06 against r²SCAN": {"on_each_member's_sign": {"agree": 11, "disagree": 0}, "on_each_pair's_order": {"agree": 50, "disagree": 1, "too_close_to_tell": 4}, "mean_difference": -0.32, "mean_absolute_difference_as_percent_of_the_mean_size": 6.1, "mean_absolute_difference_in_changes_between_members_as_percent_of_their_mean_size": 13.0}, "DD-PBE0 against r²SCAN": {"on_each_member's_sign": {"agree": 11, "disagree": 0}, "on_each_pair's_order": {"agree": 50, "disagree": 1, "too_close_to_tell": 4}, "mean_difference": -0.576, "mean_absolute_difference_as_percent_of_the_mean_size": 11.0, "mean_absolute_difference_in_changes_between_members_as_percent_of_their_mean_size": 12.1}, "HISS against r²SCAN": {"on_each_member's_sign": {"agree": 11, "disagree": 0}, "on_each_pair's_order": {"agree": 49, "disagree": 3, "too_close_to_tell": 3}, "mean_difference": -0.233, "mean_absolute_difference_as_percent_of_the_mean_size": 4.8, "mean_absolute_difference_in_changes_between_members_as_percent_of_their_mean_size": 27.1}, "HSE06, relaxed against r²SCAN": {"on_each_member's_sign": {"agree": 9, "disagree": 0}, "on_each_pair's_order": {"agree": 34, "disagree": 1, "too_close_to_tell": 1}, "mean_difference": -0.406, "mean_absolute_difference_as_percent_of_the_mean_size": 7.7, "mean_absolute_difference_in_changes_between_members_as_percent_of_their_mean_size": 10.9}}}, {"quantity": "the barrier of the lowest hop found at charge +1 (H moves among the metals), in eV"}]}